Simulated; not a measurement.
{"material": "amorphous SiO₂/largely crystalline HfO₂ with an oxide layer of 50% La and 50% Na, at 10.9×10¹⁴ cations/cm²", "family": "thinner and thicker dipole layers between amorphous silica and largely crystalline hafnia", "design": {"dopant": "Na", "codopant": "La", "share": 50, "cations": 12}, "added_cations_1e14_per_cm2": {"La": 5.44, "Na": 5.44}, "method": "Learned potentials made this structure. NEP89 quenched the two films, and PET-MAD relaxed them, and then, with every mass set to 25 u, melted the middle of the stack at 5000 K, held it at 3200 K for 4.5 ps, cooled it to 1400 K in 9 ps and then to 100 K, and relaxed it. r²SCAN at 500 eV (PAW, Γ point, dipole correction) then relaxed it for up to 12 steps, towards 0.12 eV/Å. Atoms tagged 0 stayed where the potentials put them, and those tagged 2 moved as one body. The undoped stacks' and crystalline oxides' values were calculated beforehand in the DFT code, with the same PAW files. A threshold shift is the vacuum step of a blank, which is the same stack with a layer of HfO₂, less this stack's. The blank's layer has as many cations as this one. What HSE06 adds to the blank is taken from a blank with eight. No cell was tested for whether bonds still join the silica to the hafnia.", "check_against_measurements": "At this dose the method failed its check. With La, Al and Y, mean shifts from the blank were 0.37 V off, where predicting no shift gives 0.29, though the three came out in the measured order. From the stack with no layer, which wasn't the check's zero, they were 0.20 V off. The measured values were interpolated or scaled from other doses, and the other elements and quantities are unchecked at this one. Measured with La alone, in other stacks: −55 mV for each 10¹⁴/cm² (Suarez-Segovia et al., IEEE Electron Device Letters), and −0.35 V from a cap of unknown dose (Sato et al., VLSI Symposium 2008). No measured shift was compared for Na.", "limits": "There is no silicon channel, gate metal or fixed charge, and the layer was put at the interface by hand. The potentials have no explicit long-range electrostatics. PET-MAD's energies favour large dipoles more than r²SCAN's do, so it probably exaggerates differences between layers. The slab's free faces can set its gap. The melt's height is fixed by an assumed volume for each oxide, which the added thickness mostly repeats.", "note": "This is one small glass. Its step scatters from glass to glass by 0.6 to 1.2 V, depending on the layer, so only the mean of many is a prediction. A state's shares are as the DFT code divides it among the atoms, and another division would give other shares.", "zero_of_the_shifts": "The blank only adds HfO₂ to HfO₂, which should shift nothing, yet its vacuum step lies 0.41 ± 0.05 V from that of the stack with no layer, for an unknown cause. So the zero of these shifts is unsure by about that much, and those from the blank were mostly more negative than the measured ones.", "threshold_shift_of_all_cells_V": {"mean": -1.613, "standard_error": 0.081, "cells": 126, "mean_from_the_stack_with_no_layer": -1.198}, "r2SCAN": {"vacuum_step_hafnia_less_silica_eV": -0.87, "slab_gap_eV": 3.964, "highest_filled_state_shares": {"O": 0.92, "Si": 0.01, "Hf": 0.02, "Na": 0.0, "La": 0.05}, "lowest_empty_state_shares": {"O": 0.4, "Si": 0.0, "Hf": 0.6, "Na": 0.0, "La": 0.0}, "threshold_shift_V": -0.786, "largest_force_left_eV_per_angstrom": 0.11, "dopants": {"La": {"effective_coordination_number": 5.09, "oxygen_bond_angstrom": 2.416, "share_of_its_oxygens_on_Si": 0.41, "share_of_its_oxygens_on_Hf": 0.63}, "Na": {"effective_coordination_number": 4.15, "oxygen_bond_angstrom": 2.409, "share_of_its_oxygens_on_Si": 0.5, "share_of_its_oxygens_on_Hf": 0.54}}, "Si_O_Si_bridges": 42, "oxygens_on_one_Si": 12, "O_O_bonds": 0}, "structure_from_the_learned_potentials": {"cell_angstrom": [10.5, 10.5, 30.0], "elements": "O Si O O Si O O O O O O O Si Si O O Si Si O O Si O O O O O O Si Si O Si Si O Si Si Si O Si O O O Si Si O O O O O Si Si O O Si Si O O O O O O Si O O O O Si O O O O Si O O O O Hf O O Hf O O O O O O O Hf O O O O O O Hf O O O O Hf O O O Hf Hf O O Hf Hf O O O O O O O O Hf O Hf O Hf Hf O Hf O Hf O Hf O Hf Hf O Hf O O Hf O Hf Hf O O Hf O Hf O Na O La Na Na O La Na O O O O O O La La O La O Na O Na La", "tags": "111010100010011100000100100111111011000101011111000100100001010010110010122222112211112221212122112212111122211111121222122221212111212122211211111111111111111111111111", "positions_angstrom": [[4.698, 4.452, 10.434], [4.057, 9.456, 17.229], [0.872, 3.85, 12.274], [10.174, 3.996, 5.228], [6.547, 1.978, 11.735], [6.128, 1.006, 5.706], [5.875, 1.778, 10.256], [4.032, 7.667, 8.329], [0.287, 7.834, 7.544], [8.171, 8.088, 7.894], [4.531, 9.822, 14.032], [9.475, 1.37, 5.619], [5.433, 10.312, 6.6], [3.376, 3.955, 9.562], [9.761, 8.565, 9.862], [6.101, 0.679, 12.53], [9.619, 8.668, 8.294], [2.504, 10.096, 6.862], [2.319, 4.42, 5.606], [2.261, 8.677, 6.06], [0.765, 8.012, 6.0], [6.843, 7.144, 9.923], [1.303, 0.606, 6.489], [10.314, 9.224, 5.389], [8.389, 7.575, 11.967], [5.412, 8.695, 6.283], [7.575, 3.194, 5.53], [1.386, 7.406, 11.642], [5.974, 9.765, 13.302], [2.944, 2.422, 9.752], [6.847, 7.289, 11.539], [9.029, 1.041, 10.753], [10.255, 4.053, 9.784], [4.936, 7.294, 7.025], [5.211, 4.67, 11.973], [0.785, 4.686, 10.928], [6.409, 2.52, 7.832], [6.594, 1.3, 8.894], [6.242, 6.45, 7.472], [2.196, 4.892, 10.153], [8.523, 5.543, 8.452], [9.391, 8.714, 11.419], [10.264, 0.127, 6.273], [8.138, 1.016, 9.368], [0.335, 6.225, 11.216], [2.166, 7.122, 12.984], [6.403, 5.836, 12.11], [5.943, 8.423, 12.27], [9.132, 2.937, 5.936], [0.816, 5.0, 5.86], [6.099, 10.469, 8.083], [2.152, 7.863, 10.277], [6.217, 2.586, 6.207], [9.75, 4.507, 8.326], [4.165, 5.071, 13.094], [9.269, 3.171, 7.541], [0.504, 5.069, 7.458], [4.152, 6.164, 6.149], [0.719, 6.55, 5.296], [3.99, 9.631, 10.507], [3.755, 4.588, 6.379], [2.88, 0.039, 16.835], [2.544, 9.824, 8.454], [3.454, 4.271, 7.943], [8.357, 6.747, 15.92], [7.463, 6.754, 8.465], [8.186, 2.113, 11.683], [0.103, 1.164, 10.613], [3.888, 0.28, 6.459], [4.923, 3.544, 5.881], [3.291, 8.692, 9.436], [9.679, 10.195, 7.736], [7.087, 4.096, 16.604], [2.752, 2.384, 22.752], [0.026, 2.376, 22.947], [4.156, 7.625, 23.242], [2.784, 0.627, 24.703], [8.036, 0.628, 24.703], [0.092, 7.536, 19.263], [9.211, 9.104, 18.885], [0.02, 5.872, 22.951], [8.03, 4.126, 24.718], [9.067, 4.129, 21.007], [8.884, 2.128, 18.586], [6.874, 7.87, 20.582], [5.548, 10.07, 16.966], [9.403, 4.122, 23.242], [2.78, 4.124, 24.712], [0.345, 0.621, 24.762], [6.457, 3.08, 20.309], [2.743, 5.87, 22.755], [1.447, 2.374, 18.522], [7.993, 5.87, 22.757], [8.075, 5.918, 20.645], [8.003, 2.386, 22.756], [0.026, 9.37, 22.943], [3.971, 0.624, 21.115], [9.37, 0.615, 21.152], [1.494, 2.375, 24.334], [8.033, 7.623, 24.708], [9.352, 7.524, 21.084], [5.591, 7.63, 24.772], [3.244, 0.873, 14.685], [7.564, 5.785, 17.433], [7.013, 0.463, 19.98], [1.335, 5.739, 19.06], [4.156, 4.126, 23.242], [6.745, 2.378, 24.339], [5.272, 9.375, 22.95], [3.851, 6.162, 18.894], [9.858, 9.951, 15.911], [1.01, 7.986, 17.575], [3.77, 4.166, 21.065], [1.398, 10.239, 19.794], [3.611, 8.008, 16.534], [0.341, 7.624, 24.767], [2.75, 5.974, 20.548], [5.596, 0.626, 24.764], [9.408, 7.621, 23.239], [5.589, 4.126, 24.771], [5.412, 7.359, 19.318], [4.162, 0.628, 23.238], [2.781, 7.623, 24.709], [6.74, 5.876, 24.342], [5.277, 2.379, 22.949], [4.663, 2.461, 20.509], [5.269, 5.878, 22.956], [8.143, 9.48, 20.565], [2.75, 9.374, 22.754], [2.899, 9.387, 20.579], [2.439, 6.425, 17.247], [6.57, 5.605, 19.394], [1.492, 9.371, 24.334], [9.115, 6.063, 18.827], [8.002, 9.374, 22.755], [8.208, 2.171, 20.419], [0.338, 4.122, 24.768], [9.413, 0.623, 23.237], [6.743, 9.375, 24.336], [1.821, 2.254, 15.527], [1.6, 7.705, 20.635], [1.489, 5.87, 24.338], [4.087, 7.541, 21.089], [2.899, 2.655, 17.186], [6.051, 3.341, 12.425], [0.918, 1.958, 8.672], [3.045, 4.548, 16.766], [0.283, 0.44, 17.88], [10.386, 4.0, 18.747], [9.947, 0.702, 13.926], [3.25, 2.048, 13.102], [6.304, 2.013, 17.305], [4.193, 7.441, 13.7], [0.312, 8.605, 12.176], [1.723, 10.311, 13.909], [4.412, 2.309, 18.6], [7.227, 9.59, 14.277], [6.322, 7.393, 17.552], [1.52, 6.212, 15.501], [2.526, 0.797, 11.371], [2.258, 4.295, 14.114], [8.732, 10.164, 11.64], [7.736, 8.974, 16.36], [4.514, 2.086, 15.91], [1.263, 1.801, 20.895], [4.08, 9.057, 18.882], [7.526, 5.093, 14.267], [0.952, 8.406, 14.924]]}, "structure_after_r2SCAN": {"cell_angstrom": [10.5, 10.5, 30.0], "elements": "O Si O O Si O O O O O O O Si Si O O Si Si O O Si O O O O O O Si Si O Si Si O Si Si Si O Si O O O Si Si O O O O O Si Si O O Si Si O O O O O O Si O O O O Si O O O O Si O O O O Hf O O Hf O O O O O O O Hf O O O O O O Hf O O O O Hf O O O Hf Hf O O Hf Hf O O O O O O O O Hf O Hf O Hf Hf O Hf O Hf O Hf O Hf Hf O Hf O O Hf O Hf Hf O O Hf O Hf O Na O La Na Na O La Na O O O O O O La La O La O Na O Na La", "tags": "111010100010011100000100100111111011000101011111000100100001010010110010122222112211112221212122112212111122211111121222122221212111212122211211111111111111111111111111", "positions_angstrom": [[4.74, 4.332, 10.386], [4.25, 8.97, 16.889], [0.826, 3.684, 12.226], [10.174, 3.996, 5.228], [6.545, 1.854, 11.753], [6.128, 1.006, 5.706], [5.869, 1.697, 10.274], [4.032, 7.667, 8.329], [0.287, 7.834, 7.544], [8.171, 8.088, 7.894], [4.625, 9.52, 13.984], [9.475, 1.37, 5.619], [5.433, 10.312, 6.6], [3.392, 3.872, 9.536], [9.777, 8.502, 9.851], [6.11, 0.562, 12.568], [9.619, 8.668, 8.294], [2.504, 10.096, 6.862], [2.319, 4.42, 5.606], [2.261, 8.677, 6.06], [0.765, 8.012, 6.0], [6.834, 7.095, 9.904], [1.303, 0.606, 6.489], [10.314, 9.224, 5.389], [8.43, 7.44, 11.932], [5.412, 8.695, 6.283], [7.575, 3.194, 5.53], [1.412, 7.333, 11.55], [6.053, 9.585, 13.241], [2.944, 2.343, 9.64], [6.893, 7.156, 11.508], [9.016, 0.956, 10.742], [10.26, 4.005, 9.761], [4.936, 7.294, 7.025], [5.244, 4.543, 11.925], [0.794, 4.584, 10.921], [6.409, 2.52, 7.832], [6.594, 1.3, 8.894], [6.242, 6.45, 7.472], [2.228, 4.788, 10.192], [8.523, 5.543, 8.452], [9.4, 8.616, 11.409], [10.264, 0.127, 6.273], [8.136, 1.0, 9.353], [0.366, 6.122, 11.221], [2.345, 7.101, 12.795], [6.444, 5.698, 12.05], [5.987, 8.301, 12.182], [9.132, 2.937, 5.936], [0.816, 5.0, 5.86], [6.099, 10.469, 8.083], [2.069, 7.821, 10.146], [6.217, 2.586, 6.207], [9.75, 4.507, 8.326], [4.179, 4.933, 13.022], [9.269, 3.171, 7.541], [0.504, 5.069, 7.458], [4.152, 6.164, 6.149], [0.719, 6.55, 5.296], [3.987, 9.524, 10.509], [3.755, 4.588, 6.379], [3.025, -0.501, 16.469], [2.544, 9.824, 8.454], [3.454, 4.271, 7.943], [8.514, 6.247, 15.589], [7.463, 6.754, 8.465], [8.182, 2.006, 11.7], [0.081, 1.084, 10.573], [3.888, 0.28, 6.459], [4.923, 3.544, 5.881], [3.269, 8.652, 9.409], [9.679, 10.195, 7.736], [7.311, 3.583, 16.258], [2.941, 1.802, 22.415], [0.215, 1.794, 22.609], [4.345, 7.044, 22.905], [2.973, 0.045, 24.366], [8.225, 0.046, 24.366], [0.279, 7.015, 18.99], [9.349, 8.562, 18.56], [0.209, 5.29, 22.614], [8.219, 3.545, 24.38], [9.253, 3.565, 20.671], [9.044, 1.561, 18.263], [7.059, 7.298, 20.254], [5.738, 9.606, 16.711], [9.592, 3.541, 22.905], [2.969, 3.542, 24.375], [0.534, 0.039, 24.424], [6.655, 2.528, 19.916], [2.932, 5.288, 22.418], [1.62, 1.914, 18.348], [8.182, 5.288, 22.419], [8.246, 5.368, 20.296], [8.192, 1.804, 22.419], [0.215, 8.789, 22.606], [4.174, 0.037, 20.79], [9.553, 0.045, 20.812], [1.682, 1.793, 23.997], [8.222, 7.042, 24.37], [9.538, 6.961, 20.763], [5.78, 7.048, 24.435], [3.395, 0.627, 14.441], [7.741, 5.279, 17.09], [7.149, -0.078, 19.74], [1.489, 5.236, 18.747], [4.345, 3.545, 22.904], [6.934, 1.796, 24.002], [5.461, 8.793, 22.613], [4.024, 5.622, 18.566], [10.094, 9.537, 15.665], [1.244, 7.579, 17.368], [3.978, 3.598, 20.733], [1.578, 9.685, 19.534], [3.808, 7.531, 16.162], [0.53, 7.042, 24.43], [2.935, 5.407, 20.219], [5.785, 0.045, 24.427], [9.597, 7.04, 22.902], [5.778, 3.545, 24.433], [5.592, 6.806, 18.98], [4.351, 0.047, 22.901], [2.97, 7.041, 24.372], [6.929, 5.294, 24.005], [5.466, 1.797, 22.612], [4.88, 1.881, 20.215], [5.458, 5.296, 22.618], [8.291, 8.933, 20.246], [2.939, 8.792, 22.416], [3.093, 8.82, 20.251], [2.594, 6.012, 16.967], [6.739, 5.058, 19.045], [1.681, 8.789, 23.997], [9.286, 5.543, 18.494], [8.191, 8.792, 22.417], [8.396, 1.622, 20.104], [0.527, 3.54, 24.431], [9.602, 0.041, 22.899], [6.932, 8.793, 23.999], [1.913, 1.826, 15.388], [1.803, 7.144, 20.346], [1.678, 5.289, 24.001], [4.288, 6.96, 20.758], [3.034, 2.262, 17.001], [6.088, 3.235, 12.434], [0.863, 1.964, 8.659], [3.114, 4.123, 16.488], [0.446, -0.036, 17.661], [10.527, 3.491, 18.438], [10.23, 0.474, 13.841], [3.401, 1.899, 12.936], [6.472, 1.526, 17.014], [4.37, 7.153, 13.642], [0.325, 8.482, 12.149], [1.886, 10.176, 13.527], [4.546, 1.771, 18.334], [7.335, 9.417, 14.169], [6.501, 6.894, 17.223], [1.65, 5.889, 15.248], [2.472, 0.683, 11.249], [2.334, 3.963, 13.998], [8.728, 10.062, 11.606], [8.0, 8.465, 16.082], [4.63, 1.738, 15.705], [1.481, 1.255, 20.59], [4.235, 8.5, 18.526], [7.727, 4.594, 13.962], [1.379, 8.217, 14.763]]}, "run_times": ["melt and quench of 2 cells with the learned potential PET-MAD, 64 runs (168 atoms): 3,001 to 10,819 s each on 4 vCPUs (AMD EPYC, Intel Xeon).", "r²SCAN relaxation, 126 runs (168 atoms): 140 to 1,086 s each on 16 vCPUs (AMD EPYC, Intel Xeon).", "HSE06 single point, 4 runs (168 atoms): 629 to 934 s each on 16 vCPUs (AMD EPYC, Intel Xeon)."]}